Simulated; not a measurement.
{"formula": "CdSiAs2", "space_group": "I-42d", "property": "point defect", "of": {"defect": "C on As's site"}, "method": {"name": "HSE06 supercell at one k-point, with the atoms held where r²SCAN left them after a search in PBEsol, and corrected for its size", "program": "VASP 6.6.1, with our DFT code for the band gap and the permittivities, and pydefect 0.10.1 for the correction", "known_error": "Only two deep acceptors' levels were checked, which were 0.06 and 0.13 eV deeper than measured."}, "notes": ["Charges from +1 to −1 were calculated, in a supercell of 48 atoms whose images lie 10.8 Å apart. There, at one mean-value k-point, away from Γ, VASP relaxed eight defect structures with PBEsol, and then, with r²SCAN, the best at each charge that the defect held. A relaxation stops, often at its first step in the second functional, once it is predicted to gain under 4 meV more in the first or 8 meV in the second, and that gain is counted. One that runs out of steps may have up to 50 meV left. The size correction (after Kumagai and Oba) uses a static permittivity of 13.5 to 14.1 by axis.", "Only the nearest neighbours are listed, so longer bonds may be left out.", "A shallow level's depth isn't the hybrid's own, since the model takes its mass and permittivity from the study in r²SCAN."], "caution": "Some of these results are doubtful; see the notes after them.", "values": {"host_band_gap_eV": 1.43, "stable_charges": [0, -1], "transition_levels": [{"charges": "0/-1", "above_valence_band_eV": 0.02, "below_conduction_band_eV": 1.41, "kind": "shallow acceptor"}]}, "structure": {"cell": {"a": 5.918, "c": 10.937}, "sites": [["Cd", "4a", 0, 0, 0], ["Si", "4b", 0, 0, 0.5], ["As", "8d", 0.2905, 0.25, 0.125]], "relaxed_in": "r²SCAN", "starting_structure": "a calculated one from the Materials Project"}, "ground_state": {"method": "r²SCAN", "program": "our DFT code", "energy_above_hull_meV_per_atom": 0, "magnetic_order": "none"}, "notes_on_the_results": {"notes": ["VASP then ran HSE06 on two of the defect's structures and on the perfect cell, with the atoms held. Those are the states that were stable in r²SCAN or might become so, and the hybrid hasn't tested any other charge. The valence-band top is the perfect cell's highest level, moved by r²SCAN's step from its k-point to the true top, and the gap of 1.4 eV is HSE06's by our DFT code.", "As the Fermi level rises through the gap, the defect's charge goes from 0 to −1. (0/−1) is shallow: no deeper state of its hole was found, and a hydrogen-like model with a calculated band mass of 0.27 free-electron masses binds it by roughly 0.019 eV. No positive state was found to be stable in the gap.", "Counting from the valence-band top, the study from r²SCAN's energies, in the same gap, has (0/−1) shallow, about 0.019 eV from the valence-band top by a hydrogen-like model.", "At a charge of −1, it has 2 Si at 1.85 Å and 2 Cd at 2.32 Å, where As had 2 Si at 2.37 Å and 2 Cd at 2.65 Å.", "In HSE06 some of the charge is in a band at a charge of 0, so that state is left out.", "These further numbers aren't settled. A state at a charge of 0 isn't counted, since some of the charge is in a band. If it is counted, then by HSE06's own states, at 0 and −1, (0/−1) lies 0.02 eV inside the valence band. The energy of so spread a hole depends on the cell. At its one k-point, the perfect crystal's highest filled level lies 0.36 eV below the valence-band top, and the hole gains up to 0.11 eV by exchange with itself.", "The remaining notes are on the crystal's structure and ground state.", "At its size, the gap in r²SCAN is typically 20 to 40% too narrow, by our tests, and can be under half the real one."]}, "run_times": {"this_property": ["Our DFT code, r²SCAN single point (8 atoms, 75 k-points): 4 s on 4 vCPUs (AMD EPYC).", "Our DFT code, HSE06 single point with band energies (8 atoms, 75 k-points, bands at 4 k-points): 55 s on 16 vCPUs (Intel Xeon).", "Our DFT code, r²SCAN single point with band energies (8 atoms, 5×5×5 k-mesh, bands at 4 k-points): 9 s on 4 vCPUs (AMD EPYC).", "Our DFT code, r²SCAN DFPT Γ-point phonons, permittivity and Born charges with their ground state (8 atoms, 147 k-points, 147-point k-mesh for the density and further k-points of its own for the field's response): 3.1 min on 4 vCPUs (Intel Xeon 6975P-C).", "pydefect, finite-size charge corrections, 8 runs: 2 s each on 4 vCPUs (Intel Xeon), summing to 16 s.", "Its runs, timed or not, include those on the perfect crystal, and the semilocal search for the defect's structures."]}}